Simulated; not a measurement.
{"formula": "K3OI", "space_group": "Pm-3m", "property": "point defect", "of": {"defect": "interstitial H"}, "method": {"name": "DD-RSH-CAM supercell at one k-point, with the atoms held where r²SCAN+rVV10 left them after a search in PBEsol, and corrected for its size", "program": "VASP 6.6.1, with our DFT code for the band gap and the permittivities, and pydefect 0.10.1 for the correction", "known_error": "Hydrogen's levels were 0.13 eV from measured ones on average in eight semiconductors."}, "notes": ["Charges from +1 to −1 were calculated, in a supercell of 50 atoms whose images lie 11.7 Å apart. There, at one mean-value k-point, away from Γ, VASP relaxed eleven defect structures with PBEsol, and then, with r²SCAN+rVV10, the best at each charge that the defect held. A relaxation stops, often at its first step in the second functional, once it is predicted to gain under 4 meV more in the first or 8 meV in the second, and that gain is counted. One that runs out of steps may have up to 50 meV left. The size correction (after Kumagai and Oba) uses a static permittivity of 7.8.", "Only its likeliest places were calculated, so a lower one may have been missed. Only the nearest neighbours are listed, so longer bonds may be left out.", "In our tests on nine oxides of Zn, Cd or main-group metals, DD-RSH-CAM's gap was always wider than the measured one, by 0.7 eV on average. So this gap may be too wide, and levels may lie nearer one edge or both than is given.", "The remaining notes are on the crystal's structure and ground state.", "The gap in r²SCAN+rVV10 is typically 20 to 30% too narrow, by our tests."], "caution": "The crystal's structure or ground state is in some doubt; see the notes after the results.", "structure": {"cell": {"a": 5.25}, "sites": [["K", "3c", 0, 0.5, 0.5], ["O", "1b", 0.5, 0.5, 0.5], ["I", "1a", 0, 0, 0]], "relaxed_in": "r²SCAN+rVV10", "starting_structure": "a measured one from the Crystallography Open Database"}, "values": {"host_band_gap_eV": 4.24, "stable_charges": [1, -1], "transition_levels": [{"charges": "+1/-1", "above_valence_band_eV": 3.83, "below_conduction_band_eV": 0.41}]}, "ground_state": {"method": "r²SCAN+rVV10", "program": "our DFT code", "energy_above_hull_meV_per_atom": 0, "magnetic_order": "none"}, "notes_on_the_results": {"notes": ["VASP then ran DD-RSH-CAM on two of the defect's structures and on the perfect cell, with the atoms held. Those are the states that were stable in r²SCAN or might become so, and the hybrid hasn't tested any other charge. The valence-band top is the perfect cell's highest level, moved by r²SCAN's step from its k-point to the true top, and the gap of 4.2 eV is DD-RSH-CAM's by our DFT code. These values leave out spin–orbit coupling, which hardly changes the ground state's gap. DD-RSH-CAM's share of exact exchange falls from 100% at short range to 34% at long range, which is the inverse of the crystal's electronic permittivity, and is half way between at 0.4 Å.", "As the Fermi level rises through the gap, the defect's charge goes from +1 to −1. (+1/−1) lies 3.83 eV above the valence-band top and 0.41 eV below the conduction-band bottom. It takes more than one electron at once (negative U), and there the charge 0 lies 0.33 eV higher by a hydrogen-like estimate.", "Counting from the valence-band top, the study from r²SCAN+rVV10's energies, in HSE06's gap of 2.4 eV, has (+1/−1) at 2.21 eV. That puts (+1/−1) 0.16 eV below HSE06's conduction-band bottom.", "At a charge of +1, it has 1 O at 0.95 Å. At a charge of −1, it has 4 K at 2.46 to 2.50 Å.", "The remaining notes are on the crystal's structure and ground state.", "Learned potentials relaxed some other structures of this formula and put them higher, and DFT didn't calculate them, so one may still be lower."]}, "run_times": {"this_property": ["Our DFT code, r²SCAN DFPT permittivity and Born charges with their ground state (5 atoms, 5×5×5 k-mesh, further k-points of its own for the field's response): 18 s on 4 vCPUs (AMD EPYC).", "Our DFT code, RPA@r²SCAN dielectric matrix at one q-point with its ground state (5 atoms, 4 k-points, 1,299 empty bands, 150 eV screening cutoff): 8 s on 16 vCPUs (AMD EPYC).", "Our DFT code, DD-RSH-CAM single point (5 atoms, 54 k-points): 15 s on 16 vCPUs (AMD EPYC).", "Our DFT code, r²SCAN single point, 2 runs (5 atoms): 5 s (54 k-points) and 5 s (256 k-points) on 4 vCPUs (AMD EPYC).", "Our DFT code, r²SCAN single point with band energies, 2 runs (5 atoms, 54 k-points): 5 s (bands at 2 k-points) and 7 s (bands at 36 k-points) on 4 vCPUs (AMD EPYC).", "Our DFT code, HSE06 single point (5 atoms, 54 k-points): 9 s on 16 vCPUs (AMD EPYC).", "Our DFT code, r²SCAN single point with band energies (5 atoms, 128 k-points, bands at 4 k-points): 6 s on 4 vCPUs (AMD EPYC).", "Our DFT code, r²SCAN DFPT Γ-point phonons, permittivity and Born charges with their ground state (5 atoms, 5×5×5 k-mesh, further k-points of its own for the field's response): 32 s on 4 vCPUs (AMD EPYC).", "pydefect, finite-size charge corrections, 13 runs: 2 to 3 s each on 4 vCPUs (AMD EPYC), summing to 32 s.", "Its runs, timed or not, include those on the perfect crystal, and the semilocal search for the defect's structures."]}}